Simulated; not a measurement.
{"title": "Diffusion of W through Ti₃SiC₂, by Si vacancies", "series": ["Guests in Ti₃SiC₂, on the Si site", "W in conducting carbides, on a non-metal's site"], "method": "Plane-wave PAW DFT in our DFT code, in a neutral periodic cell of the ideal crystal, of fixed size, at 0 K, with no zero-point energy or spin–orbit coupling. The learned potential PET-OMat-S 1.0 proposed starting structures, and gives none of the values. r²SCAN relaxed them with quicker settings: a 2×2×2 k-mesh, a smearing of 0.2 eV, coarser grids, larger cores for a host's late metals, and plane waves that fade out around 390 eV. r²SCAN's energies are single points at those structures, on a 6×6×4 mesh (interpolated from a coarser one) with that cutoff at 390 eV and a search for lower electronic and magnetic states, and are extrapolated from a smearing of 0.1 eV to none. PBEsol, RPBE and optB86b-vdW gave single points on the coarse mesh, with spin only where r²SCAN has moments and with those structures stretched to each one's own lattice, and take r²SCAN's correction for the mesh. HSE06 did likewise at r²SCAN's lattice, for r²SCAN's lowest form and highest saddle alone, though a hybrid on so coarse a mesh is unreliable in a conductor.", "search": "The potential found 5 forms and tried 47 paths between them. r²SCAN then made 6 relaxations, screened the saddles that could matter by single points, and made 4 climbing-image elastic bands, from bent starts. No saddle's vibrations were calculated. The search allows one vacancy, within 6.1 Å of the guest, and at most one host atom on a wrong site, so it leaves out clusters of vacancies. This is diffusion through the perfect lattice, while in a real film grain boundaries are often much faster.", "definitions": "The migration barrier is the highest saddle of the lowest path found on which the guest can travel without end, over the defect's lowest form. The pair has to travel as a whole, so the vacancy must also get round the guest, or leave it and come back. A binding energy is positive where the two attract. The activation energies are the highest saddle over the lone guest on its site, with and without the cost of making the vacancy, and hold at low temperature while few guests are paired. But where a vacancy costs less than the binding energy, most guests on these sites are paired in equilibrium, so the one with equilibrium vacancies counts from the pair, and equals the migration barrier. Clusters aren't allowed for. A guest that prefers another sort of site has to pay that difference too. A removed host atom joins its own pure element (hexagonal close-packed Ti; diamond-cubic Si; diamond), so energies for different sites aren't for one equilibrium. A relaxation volume is by how much the defect would swell the crystal at a fixed shape (which the bulk modulus also assumes), and directions are on the conventional cell's three axes.", "known_errors": "Against measurements, the main method's activation energies with equilibrium vacancies, taken at a pure element's chemical potential or midway between the two and not at these records' narrower limits, were 51% off on average (2.25 eV, and at worst 101% too high, for Mo in MoSi₂) for 10 cases in TiC, ZrC, NbC, NiAl, MoSi₂, TiSi₂, CoSi₂ and TiN, and 9 were too high. That misses our mark for the values. The other functionals erred alike. The cell's size and the search's limits explain a part. The rest, which wasn't tested, is probably that real samples are off stoichiometry, and diffuse by clusters of defects or along boundaries. So diffusion in a real film may be many decades faster. The barrier wasn't checked apart from the other terms. In tests, a final mesh 1.6 times as dense moved 9 barriers by 0.01 eV on average (0.4% of their size, and 0.03 eV at most), and 21 vacancies' formation energies by 0.03 eV on average (1.4% of their size, and 0.13 eV at most). Cells of twice the size moved 14 barriers by 0.09 eV on average (3.0% of their size, and 0.39 eV at most), and 12 vacancies' formation energies by 0.07 eV on average (2.3% of their size, and 0.29 eV at most). VASP in our DFT code's place moved 7 barriers by 0.01 eV on average (0.3% of their size, and 0.02 eV at most), and 4 vacancies' formation energies by 0.01 eV on average (0.3% of their size, and 0.02 eV at most). The search can miss a lower path or form. Of 53 routes that a test searched again, twice as hard and with other potentials, 4 ended with a saddle or a resting form over 0.1 eV lower, and 2 with one that much higher, by up to 23% of the barrier. Binding energies are less sure in proportion. The denser mesh moved 7 of them by 0.03 eV on average (9% of their size, and 0.06 eV at most), and the larger cells moved 10 by 0.04 eV (10%, and 0.14 eV at most).", "host": {"name": "Ti₃SiC₂", "structure": "layered MAX phase", "space_group": "P6_3/mmc (194)", "r²SCAN lattice constants, Å": [3.067, 3.067, 17.681], "r²SCAN bulk modulus, GPa": 193, "supercell": "192 sites, at least 12.27 Å from their images", "formation energy, eV per atom": {"r²SCAN": -0.97, "PBEsol": -0.93, "RPBE": -0.86, "optB86b-vdW": -0.93}, "r²SCAN mean Bader charges, e": {"Ti": 1.62, "Si": -1.04, "C": -1.92}}, "values": {"migration barrier, eV": {"r²SCAN": 1.26, "PBEsol": 0.99, "RPBE": 1.08, "optB86b-vdW": 0.99, "HSE06": 1.49}, "vacancy's formation energy, eV": {"against pure Si": {"r²SCAN": 2.04, "PBEsol": 2.48, "RPBE": 1.96, "optB86b-vdW": 2.3}}, "activation energy with equilibrium vacancies, eV": {"against pure Si": {"r²SCAN": 3.31, "PBEsol": 3.45, "RPBE": 3.04, "optB86b-vdW": 3.28}}, "binding energy of the lowest pair, eV": {"r²SCAN": -0.01, "PBEsol": 0.02, "RPBE": 0.0, "optB86b-vdW": 0.01}, "activation energy at a fixed concentration of vacancies, eV": {"r²SCAN": 1.27, "PBEsol": 0.97, "RPBE": 1.08, "optB86b-vdW": 0.98}, "r²SCAN binding energy of a pair 5.31 Å apart, eV": -0.01, "the path's highest hop that moves the guest": {"in which": "the guest moves 3.47 Å", "its top over the lowest pair, eV": {"r²SCAN": 1.26, "PBEsol": 0.99, "RPBE": 1.08, "optB86b-vdW": 0.99, "HSE06": 1.49}}, "directions": "That barrier is for travel within the (0 0 1) plane or any equivalent. No way in all three dimensions was established. A vacancy that goes further than 6.1 Å from the guest wasn't tried, and might open more directions at that barrier.", "agreement": "r²SCAN, PBEsol, RPBE and optB86b-vdW put the migration barrier from 0.99 to 1.26 eV, a spread of 21% of r²SCAN's value."}, "rates": {"about": "Each is log₁₀ of a rate in s⁻¹, as ν exp(−E/kT) with that functional's energy. ν is 1.6 THz, the frequency in a sine-shaped well of the limiting hop's r²SCAN height, length and mass. That leaves out the entropy and the number of equivalent hops, which can add two or more decades, and an error of 0.1 eV is 0.75 decades at 400 °C.", "one pair's passages over the highest saddle": {"100 °C": {"r²SCAN": -4.8, "PBEsol": -1.1, "RPBE": -2.4, "optB86b-vdW": -1.2}, "400 °C": {"r²SCAN": 2.8, "PBEsol": 4.8, "RPBE": 4.1, "optB86b-vdW": 4.8}, "800 °C": {"r²SCAN": 6.3, "PBEsol": 7.6, "RPBE": 7.1, "optB86b-vdW": 7.6}}}, "the lowest form, in r²SCAN": {"form": "The guest is on a site of Si, 0.04 Å from its centre. Empty site: Si (5.3 Å from the guest).", "guest's nearest atoms' distances, Å": {"Ti": [2.73, 2.73, 2.75, 2.75, 2.76, 2.76], "Si": [2.81, 2.82, 2.83, 2.83, 2.83, 2.84]}, "guest's Bader charge, e": -0.72, "guest's Bader volume, Å³": 20.7, "guest's moment, μB": 0.0, "relaxation volume, Å³": 5.4, "atoms around the guest (x y z from it, Å)": "Ti 1.48 0.87 -2.13; Ti 1.48 0.87 2.13; Ti -0.03 -1.75 -2.13; Ti -0.03 -1.75 2.13; Ti -1.54 0.87 2.13; Ti -1.54 0.87 -2.12; Si 1.38 -2.45 0.00; Si 2.82 -0.01 0.00; Si -1.51 -2.39 0.00; Si -2.83 -0.10 0.00; Si -1.44 2.44 0.00; Si 1.39 2.47 0.00"}, "the highest saddle, in r²SCAN": {"on a hop in which": "the guest moves 3.47 Å", "guest's nearest atoms' distances, Å": {"Ti": [2.47, 2.47, 2.9, 2.9, 2.9, 2.9], "Si": [2.53, 2.65]}, "guest's Bader charge, e": -1.08, "guest's Bader volume, Å³": 28.0, "guest's moment, μB": 0.0, "relaxation volume, Å³": 2.5, "atoms around the guest (x y z from it, Å)": "Ti -1.05 -0.60 -2.15; Ti -1.05 -0.61 2.15; Si 2.19 1.27 0.00; Si -2.29 -1.33 0.00; Ti 2.03 -0.56 2.00; Ti 2.03 -0.56 -2.00; Ti 0.53 2.03 2.00; Ti 0.53 2.03 -2.00; C 0.53 0.30 3.18; C 0.53 0.30 -3.19"}, "path": {"about": "Energies here are r²SCAN's with the quicker settings, over form A, which is the lowest with the final ones. These hops can be repeated without end, and each round advances the guest by 2.66 Å along [1 2 0] on average.", "forms": {"A": {"energy, eV": 0.0, "form": "The guest is on a site of Si, 0.04 Å from its centre. Empty site: Si (5.3 Å from the guest)."}, "B": {"energy, eV": 0.0, "form": "The guest is on a site of Si, 0.2 Å from its centre. Empty site: Si (3.3 Å from the guest)."}}, "hops": [{"from": "B", "to": "B", "in which": "the guest moves 3.47 Å", "top, eV": 1.21}, {"from": "B", "to": "B", "in which": "an atom of Si moves 2.8 Å", "top, eV": 0.6}, {"from": "B", "to": "B", "in which": "an atom of Si moves 2.51 Å", "top, eV": 0.36}]}, "run_times": ["r²SCAN relaxation of the perfect supercell, in our DFT code (192 atoms): 189 s on 16 vCPUs (AMD EPYC).", "r²SCAN single points at the full cutoff, on the fine mesh with a search for lower electronic states, and on the coarse mesh, in our DFT code, 6 runs (191 to 192 atoms): 740 to 2,422 s each on 32 vCPUs (AMD EPYC, AMD EPYC 9755, Intel Xeon).", "single points in PBEsol, RPBE, optB86b-vdW, in our DFT code, 3 runs (191 to 192 atoms): 301 to 435 s each on 8 vCPUs (AMD EPYC, Intel Xeon).", "relaxations of a reference crystal or molecule in each functional, in our DFT code, 10 runs (1 to 12 atoms): 4 to 38 s each on 8 vCPUs (AMD EPYC).", "a search for forms and paths with the learned potential PET-OMat-S 1.0, which only proposes structures (191 atoms): 571 s on 8 vCPUs (Intel Xeon).", "a stretch of the search for the lowest path, which is many r²SCAN relaxations and elastic bands, in our DFT code, 5 runs (191 atoms): 2 to 9,772 s each on 16 vCPUs (AMD EPYC, Intel Xeon).", "r²SCAN single points at the full cutoff, on the fine mesh with a search for lower electronic states, and on the coarse mesh, in our DFT code (191 atoms): 38 s on one H100.", "single points in PBEsol, RPBE, optB86b-vdW, in our DFT code (191 atoms): 38 s on one H100.", "single points in HSE06, in our DFT code (191 atoms): 69 s on one H100.", "a search for single sites' forms with the learned potential PET-OMat-S 1.0, which only proposes structures, 2 runs (191 to 192 atoms): 130 to 1,335 s each on 4 vCPUs (AMD EPYC).", "r²SCAN relaxations of one site, in our DFT code, 2 runs (191 to 192 atoms): 210 to 510 s each on 8 vCPUs (AMD EPYC)."]}